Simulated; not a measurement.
{"formula": "CaRu2P2", "space_group": "I4/mmm", "property": "electric field gradients and quadrupole couplings", "method": {"name": "r²SCAN", "program": "dft", "known_error": "In our tests on 74 crystals, 83 quadrupole couplings of various elements lay typically 10% from the measured ones, and within 25% four times in five, though small ones can be far off."}, "notes": ["The gradients are for atoms at rest. Vzz is the tensor's principal value of largest size. A coupling is the size of eQVzz/h, for the isotope's tabulated quadrupole moment Q (Stone, IAEA, INDC(NDS)-0833, 2021)."], "caution": "Some of these results are doubtful; see the notes after them.", "structure": {"cell": {"a": 4.046, "c": 9.887}, "sites": [["Ca", "2a", 0, 0, 0], ["Ru", "4d", 0, 0.5, 0.25], ["P", "4e", 0, 0, 0.365]], "relaxed_in": "r²SCAN", "starting_structure": "a calculated one from the Materials Project"}, "values": {"sites": {"Ca": {"Vzz_1e21_V_per_m2": -1.86, "asymmetry": 0.0, "Vzz_axis": "along c", "isotope": "43Ca", "quadrupole_coupling_size_MHz": 1.83, "highest_NQR_line_MHz": 0.393}, "Ru": {"Vzz_1e21_V_per_m2": 2.55, "asymmetry": 0.0, "isotope": "101Ru", "quadrupole_coupling_size_MHz": 28.3, "highest_NQR_line_MHz": 8.5}, "P": {"Vzz_1e21_V_per_m2": 3.67, "asymmetry": 0.0}}}, "ground_state": {"method": "r²SCAN", "program": "dft", "energy_above_hull_meV_per_atom": 0, "magnetic_order": "none"}, "notes_on_the_results": {"notes": ["At Ru and P, a coarser mesh of k-points may change the gradient by up to a quarter, or by 0.04 × 10²¹ V/m² where it is small."]}, "run_times": {"this_property": ["r²SCAN single point with electric field gradients, 2 runs (5 atoms): 13 s (2,304 k-points) and 23 s (4,800 k-points) on 4 vCPUs (Intel Xeon)."]}}